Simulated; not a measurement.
{"material": "SnSe₂ on ZrNBr", "family": "stacked monolayers of unlike semiconductors", "design": {"first": "ZrNBr", "second": "SnSe2"}, "what": "The band offsets of one monolayer on another. The barrier for an electron is the second sheet's conduction edge less the first's, and for a hole the first's valence edge less the second's. Where a sheet's two faces are of different elements, the one named last faces the other sheet. A polar sheet's free structure may be given either way up. No sheet's stability was tested. Structures are Cartesian, in Å.", "method": "Each free sheet is relaxed in r²SCAN+rVV10 within its structure type, after a rough relaxation in PBEsol. Its band edges against the vacuum are HSE06's, with r²SCAN's shift by spin–orbit coupling. A slightly strained common cell, relaxed in r²SCAN+rVV10, adds the dipole that joining makes. It stands for a twisted or incommensurate stack, on which the spacing and binding depend. The sheets' mixing of states and screening of each other are left out, as are excitons, and an alloy is one ordered cell. All is in VASP, without spin polarisation.", "check_against_measurements": {"summary": "No barrier for electrons was scored against a measurement in this family. Five between dichalcogenides of Mo, W or Pt were missed by 0.07 eV on average (Baranowski 2017, Li 2021, Catanzaro 2023, Zhao 2024, Zhang 2025). The one that was found for another sheet, from MoS₂ into BN, is converted from two measurements for holes that disagree (Xing 2020, Huberich 2026), and the calculation is 1.3 eV under their mean. The barrier for holes failed its check, mostly through doubtful measurements that it missed by up to 2.8 eV, as from WSe₂ into SnS₂ (Zribi 2019). It was 0.4 to 0.5 eV too small into BN from three dichalcogenides (Ulstrup 2019, Sushko 2020, Magorrian 2022), and 0.4 too large from MoSe₂ into PbI₂ (Xiao 2020). From WS₂ into GaS it is 0.97 eV, against 0.58 for stoichiometric GaS and 0.92 for a sulphur-poor film (Lu 2021). The least change below is a guess from those misses. No binding energy was checked.", "properties": {"barrier for electrons": {"bar": "unchecked", "least_change_taken_as_resolved": "0.6 eV"}}, "failed": {"barrier for holes": "an error in a change of 1.12 eV, against a bar of 0.35 and 1.07 for predicting no change, mostly through three doubtful measurements among nine"}}, "caution": "Some of these results are doubtful; see the notes after them.", "first": {"name": "ZrNBr", "formula": "ZrNBr", "structure_type": "like β-ZrNCl", "edges_against_the_facing_vacuum_eV": {"r2SCAN": {"valence": -6.582, "conduction": -4.626}, "HSE06": {"valence": -6.989, "conduction": -4.391}, "HSE06_with_spin_orbit_shift": {"valence": -6.968, "conduction": -4.389}}, "edges_in_this_cell's_zone": ["0.15 Å⁻¹ from Γ", "K"], "gap_eV": 2.579, "least_direct_gap_eV": 3.064, "vacuum_rise_from_far_to_facing_side_eV": -0.0, "before_relaxing": {"symbols": ["Br", "Zr", "N", "N", "Zr", "Br"], "cell": [[3.62, 0.0, 0.0], [-1.81, 3.135012, 0.0], [0.0, 0.0, 20.678366]], "positions": [[1.81, 1.045004, 7.0], [0.0, 0.0, 9.039183], [-0.0, 2.090008, 9.489183], [0.0, 0.0, 11.189183], [-0.0, 2.090008, 11.639183], [1.81, 1.045004, 13.678366]]}, "relaxed": {"symbols": ["Br", "Zr", "N", "N", "Zr", "Br"], "cell": [[3.643729, 0.0, 0.0], [-1.821864, 3.155562, 0.0], [0.0, 0.0, 20.557215]], "positions": [[1.821864, 1.051854, 7.0], [0.0, -0.0, 8.977796], [0.0, 2.103708, 9.415787], [0.0, -0.0, 11.141428], [0.0, 2.103708, 11.579419], [1.821864, 1.051854, 13.557215]]}}, "second": {"name": "SnSe2", "formula": "SnSe2", "structure_type": "octahedra, like CdI₂", "edges_against_the_facing_vacuum_eV": {"r2SCAN": {"valence": -6.34, "conduction": -5.214}, "HSE06": {"valence": -6.574, "conduction": -5.08}, "HSE06_with_spin_orbit_shift": {"valence": -6.52, "conduction": -5.068}}, "edges_in_this_cell's_zone": ["Γ", "M"], "gap_eV": 1.452, "least_direct_gap_eV": 1.83, "vacuum_rise_from_far_to_facing_side_eV": -0.0, "before_relaxing": {"symbols": ["Se", "Sn", "Se"], "cell": [[3.7037, 0.0, 0.0], [-1.85185, 3.207498, 0.0], [0.0, 0.0, 16.922763]], "positions": [[-0.0, 2.138332, 7.0], [0.0, 0.0, 8.461381], [1.85185, 1.069166, 9.922763]]}, "relaxed": {"symbols": ["Se", "Sn", "Se"], "cell": [[3.819432, 0.0, 0.0], [-1.909716, 3.307725, 0.0], [0.0, 0.0, 17.158352]], "positions": [[-0.0, 2.20515, 7.0], [-0.0, 0.0, 8.579176], [1.909716, 1.102575, 10.158352]]}}, "alignment": "type I, with both carriers lowest in SnSe₂", "barriers_from_first_into_second_eV": {"electron": -0.631, "hole": -0.497}, "stack": {"principal_strains": [[0.0036, 0.0036], [-0.0035, -0.0035]], "spacing_A": 3.547, "rigid_binding_meV_per_A2": 12.71, "rise_of_second_sheet_by_the_dipole_eV": 0.048, "before_relaxing": {"symbols": ["Br", "Zr", "N", "N", "Zr", "Br", "Br", "Zr", "N", "N", "Zr", "Br", "Br", "Zr", "N", "N", "Zr", "Br", "Br", "Zr", "N", "N", "Zr", "Br", "Br", "Zr", "N", "N", "Zr", "Br", "Br", "Zr", "N", "N", "Zr", "Br", "Br", "Zr", "N", "N", "Zr", "Br", "Br", "Zr", "N", "N", "Zr", "Br", "Br", "Zr", "N", "N", "Zr", "Br", "Br", "Zr", "N", "N", "Zr", "Br", "Br", "Zr", "N", "N", "Zr", "Br", "Br", "Zr", "N", "N", "Zr", "Br", "Br", "Zr", "N", "N", "Zr", "Br", "Se", "Sn", "Se", "Se", "Sn", "Se", "Se", "Sn", "Se", "Se", "Sn", "Se", "Se", "Sn", "Se", "Se", "Sn", "Se", "Se", "Sn", "Se", "Se", "Sn", "Se", "Se", "Sn", "Se", "Se", "Sn", "Se", "Se", "Sn", "Se", "Se", "Sn", "Se"], "cell": [[13.184358, 0.0, 0.0], [6.592179, 11.41799, 0.0], [0.0, 0.0, 27.027567]], "positions": [[9.634724, 8.490301, 7.0], [10.141814, 10.539683, 8.977796], [11.663086, 9.075838, 9.415787], [10.141814, 10.539683, 11.141428], [11.663086, 9.075838, 11.579419], [9.634724, 8.490301, 13.557215], [13.184359, 7.611994, 7.0], [13.691449, 9.661376, 8.977796], [15.212721, 8.197531, 9.415787], [13.691449, 9.661376, 11.141428], [15.212721, 8.197531, 11.579419], [13.184359, 7.611994, 13.557215], [16.733993, 6.733687, 7.0], [17.241084, 8.783069, 8.977796], [5.577998, 7.319225, 9.415787], [17.241084, 8.783069, 11.141428], [5.577998, 7.319225, 11.579419], [16.733993, 6.733687, 13.557215], [7.09927, 5.85538, 7.0], [7.60636, 7.904762, 8.977796], [9.127633, 6.440918, 9.415787], [7.60636, 7.904762, 11.141428], [9.127633, 6.440918, 11.579419], [7.09927, 5.85538, 13.557215], [10.648905, 4.977073, 7.0], [11.155995, 7.026455, 8.977796], [12.677268, 5.562611, 9.415787], [11.155995, 7.026455, 11.141428], [12.677268, 5.562611, 11.579419], [10.648905, 4.977073, 13.557215], [14.19854, 4.098766, 7.0], [14.70563, 6.148148, 8.977796], [3.042544, 4.684304, 9.415787], [14.70563, 6.148148, 11.141428], [3.042544, 4.684304, 11.579419], [14.19854, 4.098766, 13.557215], [4.563817, 3.220459, 7.0], [5.070907, 5.269841, 8.977796], [6.592179, 3.805997, 9.415787], [5.070907, 5.269841, 11.141428], [6.592179, 3.805997, 11.579419], [4.563817, 3.220459, 13.557215], [8.113452, 2.342152, 7.0], [8.620542, 4.391535, 8.977796], [10.141814, 2.92769, 9.415787], [8.620542, 4.391535, 11.141428], [10.141814, 2.92769, 11.579419], [8.113452, 2.342152, 13.557215], [11.663087, 1.463845, 7.0], [12.170177, 3.513228, 8.977796], [13.691449, 2.049383, 9.415787], [12.170177, 3.513228, 11.141428], [13.691449, 2.049383, 11.579419], [11.663087, 1.463845, 13.557215], [2.028363, 0.585538, 7.0], [2.535453, 2.634921, 8.977796], [4.056726, 1.171076, 9.415787], [2.535453, 2.634921, 11.141428], [4.056726, 1.171076, 11.579419], [2.028363, 0.585538, 13.557215], [12.170177, 11.125221, 7.0], [6.085088, 1.756614, 8.977796], [7.606361, 0.292769, 9.415787], [6.085088, 1.756614, 11.141428], [7.606361, 0.292769, 11.579419], [12.170177, 11.125221, 13.557215], [15.719812, 10.246914, 7.0], [9.634723, 0.878307, 8.977796], [17.748175, 10.832452, 9.415787], [9.634723, 0.878307, 11.141428], [17.748175, 10.832452, 11.579419], [15.719812, 10.246914, 13.557215], [6.085089, 9.368608, 7.0], [0.0, 0.0, 8.977796], [8.113451, 9.954145, 9.415787], [0.0, 0.0, 11.141428], [8.113451, 9.954145, 11.579419], [6.085089, 9.368608, 13.557215], [4.704786, 7.781993, 20.027567], [16.790448, 9.684992, 18.448391], [15.691751, 7.781993, 16.869215], [11.296965, 7.781993, 20.027567], [10.198269, 9.684992, 18.448391], [9.099572, 7.781993, 16.869215], [14.593055, 5.878995, 20.027567], [13.494358, 7.781993, 18.448391], [12.395662, 5.878995, 16.869215], [8.000876, 5.878995, 20.027567], [6.902179, 7.781993, 18.448391], [5.803483, 5.878995, 16.869215], [11.296965, 3.975997, 20.027567], [10.198269, 5.878995, 18.448391], [9.099572, 3.975997, 16.869215], [1.408697, 2.072998, 20.027567], [13.494358, 3.975997, 18.448391], [12.395662, 2.072998, 16.869215], [4.704786, 3.975997, 20.027567], [3.60609, 5.878995, 18.448391], [2.507393, 3.975997, 16.869215], [8.000876, 2.072998, 20.027567], [6.902179, 3.975997, 18.448391], [5.803483, 2.072998, 16.869215], [11.296965, 0.17, 20.027567], [10.198269, 2.072998, 18.448391], [9.099572, 0.17, 16.869215], [4.704786, 0.17, 20.027567], [3.60609, 2.072998, 18.448391], [2.507393, 0.17, 16.869215], [14.593055, 9.684992, 20.027567], [6.902179, 0.17, 18.448391], [12.395662, 9.684992, 16.869215], [8.000876, 9.684992, 20.027567], [0.31, 0.17, 18.448391], [5.803483, 9.684992, 16.869215]]}, "relaxed": {"symbols": ["Br", "Zr", "N", "N", "Zr", "Br", "Br", "Zr", "N", "N", "Zr", "Br", "Br", "Zr", "N", "N", "Zr", "Br", "Br", "Zr", "N", "N", "Zr", "Br", "Br", "Zr", "N", "N", "Zr", "Br", "Br", "Zr", "N", "N", "Zr", "Br", "Br", "Zr", "N", "N", "Zr", "Br", "Br", "Zr", "N", "N", "Zr", "Br", "Br", "Zr", "N", "N", "Zr", "Br", "Br", "Zr", "N", "N", "Zr", "Br", "Br", "Zr", "N", "N", "Zr", "Br", "Br", "Zr", "N", "N", "Zr", "Br", "Br", "Zr", "N", "N", "Zr", "Br", "Se", "Sn", "Se", "Se", "Sn", "Se", "Se", "Sn", "Se", "Se", "Sn", "Se", "Se", "Sn", "Se", "Se", "Sn", "Se", "Se", "Sn", "Se", "Se", "Sn", "Se", "Se", "Sn", "Se", "Se", "Sn", "Se", "Se", "Sn", "Se", "Se", "Sn", "Se"], "cell": [[13.184358, 0.0, 0.0], [6.592179, 11.41799, 0.0], [0.0, 0.0, 27.264763]], "positions": [[9.634424, 8.489944, 7.000876], [10.141893, 10.541374, 8.976669], [11.662762, 9.075781, 9.411643], [10.142027, 10.540282, 11.13507], [11.662552, 9.076548, 11.570977], [9.636691, 8.494815, 13.541449], [13.184208, 7.611974, 7.000387], [13.690697, 9.661191, 8.977284], [15.212335, 8.197608, 9.411744], [13.691293, 9.661612, 11.137081], [15.213076, 8.197473, 11.57172], [13.185292, 7.61298, 13.553856], [16.733093, 6.733731, 7.000462], [17.242199, 8.78212, 8.976803], [5.578133, 7.319098, 9.411552], [17.240423, 8.782817, 11.135311], [5.577502, 7.320643, 11.570076], [16.736506, 6.731226, 13.550219], [7.098792, 5.855698, 7.000812], [7.60731, 7.904951, 8.976535], [9.127904, 6.441007, 9.411376], [7.606941, 7.903841, 11.13486], [9.127169, 6.440352, 11.570611], [7.104552, 5.855722, 13.547584], [10.649182, 4.977728, 7.00045], [11.156505, 7.025833, 8.97732], [12.677298, 5.56248, 9.411887], [11.156215, 7.026322, 11.137075], [12.676612, 5.56208, 11.572128], [10.649862, 4.97711, 13.55245], [14.19872, 4.098811, 7.000824], [14.70563, 6.148741, 8.977296], [3.042072, 4.68458, 9.411509], [14.705421, 6.147949, 11.137434], [3.043223, 4.684155, 11.571501], [14.195565, 4.09797, 13.550307], [4.563571, 3.220008, 7.000782], [5.070543, 5.269147, 8.977307], [6.59215, 3.806012, 9.411619], [5.071417, 5.26974, 11.136478], [6.592239, 3.805949, 11.571835], [4.562198, 3.222501, 13.55168], [8.113763, 2.342254, 7.000782], [8.620115, 4.391834, 8.977171], [10.141443, 2.927427, 9.411534], [8.62086, 4.39046, 11.136417], [10.143051, 2.927246, 11.571029], [8.113001, 2.340845, 13.553414], [11.66268, 1.464117, 7.0], [12.168625, 3.512557, 8.976891], [13.69121, 2.048952, 9.410719], [12.169869, 3.51307, 11.135835], [13.691993, 2.048658, 11.56975], [11.659057, 1.4594, 13.542667], [2.028647, 0.585647, 7.000023], [2.534465, 2.635811, 8.976654], [4.056652, 1.171521, 9.411549], [2.535718, 2.635904, 11.135404], [4.055683, 1.17008, 11.570399], [2.023433, 0.5889, 13.537541], [12.17042, 11.124505, 7.000463], [6.085578, 1.756824, 8.977149], [7.606154, 0.292409, 9.411468], [6.084768, 1.757066, 11.136449], [7.605843, 0.29347, 11.571219], [12.168375, 11.129018, 13.549864], [15.719468, 10.24715, 7.000839], [9.634316, 0.87734, 8.976564], [17.748457, 10.832488, 9.41064], [9.633416, 0.878234, 11.135324], [17.74794, 10.833062, 11.569345], [15.720129, 10.243395, 13.548299], [6.084883, 9.368203, 7.000031], [-0.000183, 0.0001, 8.974728], [8.113055, 9.954593, 9.410495], [-0.000533, 0.000235, 11.134923], [8.112385, 9.953833, 11.568474], [6.087428, 9.366076, 13.534581], [4.704633, 7.78148, 20.263766], [16.789133, 9.684386, 18.679981], [15.689955, 7.784688, 17.090937], [11.296805, 7.781565, 20.263018], [10.198686, 9.684622, 18.680537], [9.095767, 7.777318, 17.097694], [14.593436, 5.879111, 20.261452], [13.493991, 7.782741, 18.67691], [12.397472, 5.877836, 17.089912], [8.000411, 5.878116, 20.263098], [6.902384, 7.781418, 18.68092], [5.799247, 5.878774, 17.093051], [11.295921, 3.976208, 20.263179], [10.199089, 5.878154, 18.67769], [9.098654, 3.977367, 17.089611], [1.409562, 2.07291, 20.2639], [13.494087, 3.975501, 18.678192], [12.401254, 2.076834, 17.09691], [4.705406, 3.975768, 20.263571], [3.607473, 5.879195, 18.677316], [2.510882, 3.975715, 17.091057], [8.00058, 2.073165, 20.263827], [6.902466, 3.974838, 18.67848], [5.805855, 2.070512, 17.089427], [11.296419, 0.171219, 20.263562], [10.196796, 2.073149, 18.679031], [9.101955, 0.174148, 17.092815], [4.705884, 0.170648, 20.263123], [3.606902, 2.074542, 18.679268], [2.51306, 0.165188, 17.101196], [14.592734, 9.686226, 20.263089], [6.902471, 0.171133, 18.677724], [12.396628, 9.681778, 17.091439], [8.000704, 9.684882, 20.264763], [0.310611, 0.170672, 18.681515], [5.800817, 9.689092, 17.102993]]}}, "notes_on_the_results": {"warnings": ["One barrier is too near zero for this method to settle the type of alignment."]}, "run_times": ["r²SCAN+rVV10 relaxation of a free sheet in VASP, on 9×9 k-points (6 atoms): 498 s on 16 vCPUs (Intel Xeon).", "r²SCAN and HSE06 bands of a free sheet in VASP, on 18×18 k-points (6 atoms): 741 s on 16 vCPUs (Intel Xeon).", "r²SCAN bands of a free sheet with spin–orbit coupling in VASP, on 36×36 k-points (6 atoms): 809 s on 16 vCPUs (AMD EPYC).", "r²SCAN+rVV10 relaxation of a free sheet in VASP, on 8×8 k-points (3 atoms): 211 s on 16 vCPUs (AMD EPYC).", "r²SCAN and HSE06 bands of a free sheet in VASP, on 12×12 k-points (3 atoms): 139 s on 16 vCPUs (Intel Xeon).", "r²SCAN bands of a free sheet with spin–orbit coupling in VASP, on 24×24 k-points (3 atoms): 206 s on 16 vCPUs (AMD EPYC).", "r²SCAN+rVV10 search for the stack's spacing in VASP, on 2×2 k-points (114 atoms): 2,988 s on 60 vCPUs (AMD EPYC).", "r²SCAN+rVV10 relaxation of the stack in VASP, on 2×2 k-points (114 atoms): 3,180 s on 60 vCPUs (AMD EPYC).", "r²SCAN+rVV10 energy and dipole of the stack in VASP, on 2×2 k-points (114 atoms): 1,395 s on 60 vCPUs (AMD EPYC).", "r²SCAN+rVV10 energy and dipole of the stack's lower sheet in VASP, on 2×2 k-points (78 atoms): 1,109 s on 60 vCPUs (AMD EPYC).", "r²SCAN+rVV10 energy and dipole of the stack's upper sheet in VASP, on 2×2 k-points (36 atoms): 733 s on 60 vCPUs (AMD EPYC)."]}